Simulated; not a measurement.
{"formula": "AuIn2", "space_group": "Fm-3m", "property": "the elastic constants, and the bulk, shear and Young's moduli, in a hybrid", "method": {"name": "small strains in a hybrid, starting from the crystal as relaxed in PBE0", "program": "dft", "run_in": "PBE0", "as_run": ["The DFT code strained the relaxed crystal in PBE0. Its stresses are corrected for a coarse k-mesh by runs of r²SCAN. r²SCAN has next to no gap there, so that correction is rough. With unscreened exchange a metal's shear constants may be further off."], "in_general": "The crystal is strained slightly along each independent direction, in the hybrid that relaxed it and its own magnetic order. Each cell's atoms are relaxed on a coarse k-mesh, and r²SCAN's change of stress on a fine one corrects for that, except in a magnetic or correlated insulator, or where a strain nearly closes r²SCAN's gap. The moduli are Hill's means at 0 K. The DFT code relaxes the crystal and each strained cell's atoms, and gives the stresses. Our own scripts combine them and fit the constants."}, "caution": "Some of these results are doubtful; see the notes after them.", "structure": {"cell": {"a": 6.571}, "sites": [["Au", "4a", 0, 0, 0], ["In", "8c", 0.25, 0.25, 0.25]], "relaxed_in": "PBE0", "starting_structure": "a measured one from the Crystallography Open Database"}, "values": {"bulk_modulus_in_GPa": 60, "shear_modulus_in_GPa": 22, "Young's_modulus_in_GPa": 58}, "notes_on_the_results": {"notes": ["The DFT code strained the relaxed crystal in PBE0. Its stresses are corrected for a coarse k-mesh by runs of r²SCAN. r²SCAN has next to no gap there, so that correction is rough. With unscreened exchange a metal's shear constants may be further off.", "Elastic constants in GPa (atoms relaxed under strains of about 2%): C₁₁ = 83.4, C₁₂ = 48.1, C₄₄ = 25.0.", "A polycrystal, by Hill's mean: bulk modulus 59.9 GPa, shear modulus 21.8 GPa, Young's modulus 58.2 GPa, Poisson's ratio 0.34.", "With 512 k-points on the coarse mesh in place of 343, the bulk and shear moduli are 64.3 and 25.3 GPa, and single strains' stiffnesses move by up to 22%.", "Held at the hybrid's lattice and not its own, and with its atoms relaxed, r²SCAN gives a bulk modulus of 67.7 GPa and a shear modulus of 21.9 GPa."], "on_the_method": {"caveats": ["With 512 k-points on the coarse mesh in place of 343, the bulk and shear moduli are 64.3 and 25.3 GPa, and single strains' stiffnesses move by up to 22%."]}}, "run_times": {"this_calculation": ["r²SCAN relaxation in a fixed cell for the elastic constants (3 atoms, 16×16×16 k-mesh, 1 step): 12 s on 4 vCPUs (AMD EPYC).", "r²SCAN relaxation in a fixed cell for the elastic constants, 2 runs (3 atoms, 16×16×16 k-mesh, 3 steps): 32 to 41 s each on 16 vCPUs (AMD EPYC).", "PBE0 relaxation in a fixed cell for the elastic constants, 2 runs (3 atoms, 7×7×7 k-mesh): 58 s (2 steps) and 82 s (3 steps) on 16 vCPUs (Intel Xeon).", "r²SCAN single point for the elastic constants, 6 runs (3 atoms): from 4 s (8×8×8 k-mesh) to 34 s (16×16×16 k-mesh) on 4 vCPUs (AMD EPYC), summing to 89 s.", "PBE0 single point for the elastic constants, 2 runs (3 atoms, 8×8×8 k-mesh): 30 to 33 s each on 16 vCPUs (AMD EPYC).", "Together these used 80 vCPU-minutes."]}}